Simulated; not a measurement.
{"formula": "Y3GaS6", "space_group": "Cmc2_1", "property": "point defect", "of": {"defect": "N on S's site", "site": ["S", "8b", 0.1647, 0.2331, 0.8025]}, "method": {"name": "r²SCAN supercell at one k-point, searched from several starting structures in PBEsol, corrected for its size, and set against HSE06's band edges", "program": "VASP 6.6.1, with our DFT code for the band edges and the permittivity, and pydefect 0.10.1 for the correction", "known_error": "Twenty-four acceptors' levels were 0.26 eV from measured ones on average, and mostly too deep; formation energies were 0.5 eV off for Schottky and Frenkel pairs, nearly all in halides, and a like calculation of neutral oxygen vacancies was 0.8 eV off."}, "notes": ["N₂ is taken as no richer than at 1000 K and 1 bar, and all else is at 0 K.", "The remaining notes are on the crystal's structure and ground state.", "The gap in r²SCAN is typically 20 to 30% too narrow, by our tests."], "caution": "Some of these results are doubtful; see the notes after them.", "structure": {"cell": {"a": 10.694, "b": 13.287, "c": 6.451}, "sites": [["Y", "4a", 0, 0.0984, 0], ["Y", "8b", 0.185, 0.4002, 0.0875], ["Ga", "4a", 0, 0.2996, 0.6251], ["S", "4a", 0, 0.2832, 0.2758], ["S", "4a", 0, 0.459, 0.7691], ["S", "8b", 0.1626, 0.03, 0.2928], ["S", "8b", 0.1647, 0.2331, 0.8025]], "relaxed_in": "r²SCAN", "starting_structure": "a calculated one from the Materials Project"}, "values": {"host_band_gap_eV": 3.1, "stable_charges": [1, -1], "transition_levels": [{"charges": "+1/-1", "above_valence_band_eV": 0.83, "below_conduction_band_eV": 2.27}], "formation_energy_with_fermi_level_at_valence_band_top_eV": {"+1": 1.81, "0": 2.85, "-1": 3.47}, "formation_energy_with_fermi_level_in_mid_gap_eV": 1.92, "growth_for_these_energies": {"favours_the_defect": "most", "chemical_potentials_from_elements_at_0_K_eV": {"N": -1.03, "S": -1.1}, "in_equilibrium_with": ["N₂ gas at 1000 K and 1 bar", "solid Y₂S₃ (structure by analogy)", "solid GaS from the Materials Project"]}}, "ground_state": {"method": "r²SCAN", "program": "our DFT code", "energy_above_hull_meV_per_atom": 0, "magnetic_order": "none"}, "notes_on_the_results": {"notes": ["Charges from +1 to −1 were calculated, in a supercell of 60 atoms whose images lie 10.7 Å apart. There, at one mean-value k-point, away from Γ, VASP relaxed eleven defect structures with PBEsol, and then, with r²SCAN, the best at each charge that the defect held. A relaxation stops, often at its first step in the second functional, once it is predicted to gain under 4 meV more in the first or 8 meV in the second, and that gain is counted. One that runs out of steps may have up to 50 meV left. The size correction (after Kumagai and Oba) uses a static permittivity of 12.3 to 13.3 by axis. Of three sites it is on the one that is lowest at a charge of −1, by 0.22 and 0.85 eV in PBEsol. Its other charges were started only there, and on another site its levels may differ. Of the four sites that S has, only three were calculated.", "Aligned by the mean electrostatic potential, HSE06's valence-band top lies 0.39 eV below r²SCAN's, and its conduction-band bottom 0.19 eV above r²SCAN's, whose gap is 2.52 eV with the supercell's settings. Unless it is said below, a deep level stays put while those edges move, so its depth changes by that edge's shift.", "The level (+1/−1) takes more than one electron at once (negative U), and there the charge 0 lies 0.21 eV higher.", "At a charge of −1, it has 1 Ga at 1.94 Å and 3 Y at 2.21 to 2.44 Å, where S had 1 Ga at 2.28 Å and 3 Y at 2.76 to 2.89 Å, and lies 0.3 Å off the site, and 2 Y atoms have moved 0.7 Å towards the defect's site. At a charge of +1, it has 1 Ga at 1.94 Å and 3 Y at 2.23 to 2.43 Å, where S had 1 Ga at 2.28 Å and 3 Y at 2.76 to 2.89 Å, and lies 0.4 Å off the site, and one Y atom has moved 0.9 Å towards the defect's site, and two S have formed a bond of 2.13 Å.", "The following capture's numbers are only for information, and aren't settled, since its level may in truth be shallow. At a charge of 0 the defect can capture an electron from the conduction-band bottom, which frees 2.48 eV. The atoms then move, by 3.8 amu^½ Å in mass-weighted distance, and give 0.69 eV to phonons, so the emission peaks at 1.78 eV. Of that relaxation, 0.15 eV is the correction for the cell's size, mostly for the ions' polarisation beyond it. The motion and its forces are only those within the cell. By the forces that set off that motion, the phonons' mean energy is 28 meV, and so the Huang–Rhys factor is 25. That makes the band 0.33 eV wide at half its height in the cold, and 0.47 eV at 300 K. The two states' parabolas cross 1.2 eV up, which is the classical barrier to capture without light. Any error in HSE06's gap passes into these energies. This capture is at the level (0/−1), 0.62 eV above the valence-band top and 2.48 eV below the conduction-band bottom. That isn't among the levels above, since the state at a charge of 0 misses being stable by 0.21 eV where it comes nearest. In that state, with one unpaired electron and 67% of the atoms' spin on two S, it has 1 Ga at 1.94 Å and 3 Y at 2.24 to 2.45 Å, where S had 1 Ga at 2.28 Å and 3 Y at 2.76 to 2.89 Å, and lies 0.3 Å off the site, and one Y atom has moved 0.8 Å towards the defect's site.", "Only the nearest neighbours are listed, so longer bonds may be left out. HSE06 often makes so wide a gap too narrow, by a few tenths of an eV or, in the widest, by over 2 eV, so levels may lie further from one edge or both than is given, and one just inside the true gap may be missed. The edges' error also passes into the formation energies of charged states, and of those with a shallow or localised carrier."]}, "run_times": {"this_property": ["Our DFT code, r²SCAN single point (20 atoms, 24 k-points): 18 s on 4 vCPUs (AMD EPYC).", "Our DFT code, HSE06 single point with band energies (20 atoms, 36 k-points, bands at 3 k-points): 2.4 min on 32 vCPUs (AMD EPYC).", "Our DFT code, r²SCAN single point with band energies (20 atoms, 54 k-points, bands at 4 k-points): 39 s on 4 vCPUs (AMD EPYC).", "Our DFT code, r²SCAN DFPT Γ-point phonons, permittivity and Born charges with their ground state (20 atoms, 48 k-points, further k-points of its own for the field's response): 91 s on 16 vCPUs (AMD EPYC).", "pydefect, finite-size charge corrections, 21 runs: 2 to 6 s each on 4 vCPUs (AMD EPYC), summing to 59 s.", "Its runs, timed or not, include those on the perfect crystal, and any on an element, but not those behind its hull of competing phases."]}}